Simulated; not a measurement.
{"formula": "WOs3", "space_group": "P6_3/mmc", "property": "optical response and colour of a metal", "method": {"name": "r²SCAN", "program": "dft", "known_error": "In our tests on 21 metals, its reflectance near 633 nm missed the measured one by 4 percentage points in the median, but by 19 to 28 in copper, TiN and AuAl₂, and in an earlier test by 38 in VN."}, "notes": ["The spectrum is that of independent particles, without local fields or spin–orbit coupling. The free electrons' damping isn't calculated, but taken as 0.1 eV. The transitions between bands are smeared by 0.1 eV, and their lifetimes, which would smooth peaks and dips, are left out.", "A reflectance is a flat surface's at normal incidence, and the colour is that of its mirror reflection in daylight. They and ε are means over polarisations. The film is free-standing and has that mean ε, and the sunlight is AM1.5G. The sphere is far smaller than the wavelength, and a value for a range is a mean over photon energy. The dip is the lowest clear local minimum from 390 to 750 nm, and its place is only rough.", "The lowest plasmon is taken as the first energy at which ε₁ rises through zero with an ε₂ under 2, or under 5 if that zero is sharp."], "structure": {"cell": {"a": 5.518, "c": 4.384}, "sites": [["W", "2c", "1/3", "2/3", 0.25], ["Os", "6h", 0.8337, 0.6674, 0.25]], "relaxed_in": "r²SCAN", "starting_structure": "a calculated one from the Materials Project"}, "values": {"unscreened_plasma_energy_of_free_electrons_eV": 6.22, "least_unscreened_plasma_energy_over_polarisations_eV": 4.81, "polarisation_of_plasmon_and_onset": "along c", "lowest_plasmon_eV": null, "interband_onset_eV": null, "reflectance_percent": {"450 nm": 54, "550 nm": 50, "633 nm": 50, "650 nm": 51}, "permittivity_at_633_nm": {"ε1": 6.3, "ε2": 19}, "dip_in_reflectance": {"wavelength_nm": 600, "reflectance_percent": 48}, "interband_ε2": {"0.5 eV": 84, "0.75 eV": 39, "1 eV": 31, "1.25 eV": 35, "1.5 eV": 25, "2 eV": 19, "3 eV": 29, "5 eV": 21}, "colour_CIELAB": {"L*": 76, "a*": 0, "b*": -3, "C*": 3}, "sunlight_absorbed_by_an_opaque_piece_percent": 38, "daylight_through_a_10_nm_film_percent": 20, "width_of_hyperbolic_range_eV": 0.0, "absorption_of_a_small_sphere_in_water_um2_per_um3": {"400 to 700 nm": 8.0, "700 to 1350 nm": 4.4}, "mean_interband_ε2_from_800_to_2500_nm": 39}, "ground_state": {"method": "r²SCAN", "program": "dft", "energy_above_hull_meV_per_atom": 0, "magnetic_order": "none"}, "notes_on_the_results": {"notes": ["The free electrons' plasma energy is 6.22 eV (4.8 across c and 8.4 along c). The plasmon is given for light polarised along c, where the crystal conducts best. That polarisation's ε₁ first rises through zero at 1.94 eV, but with an ε₂ of 17 that is too damped to count as a plasmon. That polarisation has no plasmon up to 24 eV.", "Up to 8 eV, the mean ε₂ of the transitions between bands has a local peak of 36 at 3.3 eV. For light polarised along c, the ε₂ of the transitions between bands is already over 1 at 0.3 eV, the lowest energy that is looked at, so no onset is given.", "Between 0.5 and 5 eV, a small sphere of it in water absorbs with its most prominent peak at 1.96 eV, where its cross-section for each volume is 8.8 μm² per μm³ and ε is 0.45 + 17i for the polarisation that absorbs most. By 5 eV that cross-section has risen further, to 23. The sphere's plasmon needs ε₁ near −3.5 and a small ε₂.", "From 3.40 eV to 4.01 eV, ε₁ is negative for one polarisation and positive for another, and that is the widest of several such stretches. But to count as hyperbolic it has to be larger in size than ε₂ in both, and no such range is 0.05 eV wide. Within that stretch it comes nearest at 3.62 eV, where ε is 3.0 + 34i across c and −2.3 + 26i along c."]}, "run_times": {"this_property": ["r²SCAN single point with independent-particle optics (8 atoms, 640 k-points, 140 bands, k·p interpolation between the k-points): 2.6 min on 4 vCPUs (Intel Xeon)."]}}